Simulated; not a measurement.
{"fragment": "MoCl4", "formula": "MoCl4", "covered_by": "B*, 26 in the cell, or 23.2 a nm²", "face": "Mo(110)", "about": "Part of a network of reactions for the thermal atomic layer deposition of Mo on itself. The slab was cut from the crystal at rev-vdW-DF2's lattice (a = 3.149 Å), and is 6.7 Å thick, with its lowest 50% of atoms held. In rev-vdW-DF2's tests of this slab with Cl, CO and an adatom, a finer k-mesh than the energies' moved an energy of adsorption by up to 0.03 eV (1.5%), a wider cell (where the site was the same) by 0.02 eV (0.8%), and more held layers by 0.02 eV (0.9%), where the percentages are of those energies' mean size. ", "method": "Plane-wave PAW DFT in our DFT code. rev-vdW-DF2 made the structures and vibrations, from starts that learned potentials proposed, and r²SCAN+rVV10, optB88-vdW and RPBE are single points on those structures. optB88-vdW is close kin to rev-vdW-DF2, so their agreement shows little. RPBE has no dispersion, so it binds large fragments too weakly, to the slab and to each other. A star marks what is adsorbed. Energies are electronic, with no zero-point energy unless they say so. PET-MAD ran with D3 dispersion. The slab is Mo64, with its lowest 32 atoms held, in a cell of 1.12 nm² by 27.5 Å, with a dipole correction. Its k-mesh is 2×2 shifted for structures and 3×3 for energies, which are extrapolated from a Gaussian smearing of 0.2 eV. Each energy had a search for lower electronic states. rev-vdW-DF2's also tested for a magnet, and the other methods have spin only where it found one. In a bond or a structure the slab's atoms are marked (s) and the layer's (l), and z is from the slab's highest atom under the layer alone. Atoms count as bonded within 1.22 times the sum of their covalent radii plus 0.1 Å, and hollows of different stacking aren't told apart. Wavenumbers are with the slab held still, so by the reduced mass the stretch of a bond to one of its atoms is too low, by up to about half where that atom is much the lighter. The layer is held still too, so the stretch of a heavy atom's bond to one of its light atoms can be several times too low. The layer serves as the surface. Its atoms stay near their places in the lowest arrangement found in which all touch the slab, and none of the slab's moves by over about 1.8 Å. Each energy is taken against that layer alone. Whatever the equation names is added to the whole layer. Whether such a layer would form, or last at a process's temperature, isn't tested here.", "the_layer_alone_in_rev-vdW-DF2": {"copies_by_their_bonds": {"B to 3 Mo": 22, "B to 4 Mo": 4}, "contacts_of_bonding_length_between_copies": {"B–B": 40}}, "known_errors": ["Against 9 binding energies of H, O and small molecules on Ru, Rh and Ir, derived from measurements, the mean absolute error was 0.33 eV (29% of the mean size) in rev-vdW-DF2, 0.49 (43%) in r²SCAN+rVV10, 0.33 (29%) in optB88-vdW and 0.29 (25%) in RPBE. In rev-vdW-DF2, all of them were too strong. RPBE's error is mostly that of NH₃ and two alkanes, which it binds too weakly or not at all. In rev-vdW-DF2, 7 differences between them of over 0.2 eV (0.61 on average) were 25% off, and 100% had the right sign. So rev-vdW-DF2 missed our pass mark (0.2 eV and 25%, with differences under 50% off and 85% right in sign). Trends between faces are barely tested. No measured case had a halogen, a precursor or a large ligand, or was on Mo or a compound.", "In all 26 whole reactions that were checked against tabulated enthalpies (of metal halides, carbonyls and RuO₄), all four methods put the way from the gaseous precursor to the film too far uphill, by a mean 1.6 to 1.9 eV a molecule (47% to 57% of the mean size). Their spread doesn't show this error, and how it's shared among the steps is unknown.", "That check is of clean faces. Among spectators only two values were checked, water's binding among O on Ru and CO's barrier to burning among O on Rh (with 0.44 of a layer, against the measured 0.5), and the mean absolute error was 0.18 eV (20% of the mean size) in rev-vdW-DF2, 0.33 (37%) in r²SCAN+rVV10, 0.18 (21%) in optB88-vdW and 0.27 (30%) in RPBE. These are too few for a pass.", "A lower arrangement may exist. A fragment that is no step's reactant has seldom had such a start.", "Of 161 random states and tops on covered faces, a search twice as long from another seed found one lower by over 0.1 eV for 29 (18%), by 1.12 eV at most, and only a higher one for 25. It found one for 1 of the 2 that had none.", "In 14 random cases with no spin in the narrower cells, VASP's r²SCAN+rVV10 gave the saddles' heights over their two ends within 0.008 eV of this program's on average (1.0% of their mean size), and 0.04 eV at worst."], "search": "The learned potential PET-MAD relaxed 112 starts, and then 96 changes to the lowest. The starts brought the free molecule down onto the layer, and as that could bond its centre to the surface, 72 more were docked. Another learned potential relaxed the lowest again, with more starts. DFT relaxed 2 of the proposed structures.", "reaction": "MoCl4(g) → MoCl4*", "its_energy_eV": {"covered": {"rev-vdW-DF2": -3.87, "r²SCAN+rVV10": -3.65, "optB88-vdW": -3.63, "RPBE": -2.03, "range": "1.84 eV, 56% of their mean size (0.24 eV without RPBE)", "signs": "agree"}, "clean": {"rev-vdW-DF2": -5.74, "r²SCAN+rVV10": -5.91, "optB88-vdW": -5.64, "RPBE": -3.59}}, "rise_from_the_clean_face_eV": {"rev-vdW-DF2": 1.88, "r²SCAN+rVV10": 2.27, "optB88-vdW": 2.01, "RPBE": 1.56, "range": "0.71 eV, 37% of their mean size (0.39 eV without RPBE)", "signs": "agree"}, "in_rev-vdW-DF2": {"bonded": "Mo to 6 B and 1 Mo; Cl to 1 B (×2)", "bonded_on_the_clean_face": "Mo to 4 Mo; Cl to 1 Mo (×2); Cl to 3 Mo (×2)", "bonds_to_the_slab_Å": {"Mo1–B(l)": [2.32, 2.32, 2.36, 2.36, 2.36, 2.36], "Mo1–Mo(s)": [3.13], "Cl3–B(l)": [1.87], "Cl4–B(l)": [1.87]}, "own_bonds_Å": {"Mo1–Cl2": 2.34, "Mo1–Cl3": 2.58, "Mo1–Cl4": 2.58, "Mo1–Cl5": 2.34}, "bader_charge_e": -0.5, "bader_charges_e": {"Mo1": 1.47, "Cl2": -0.46, "Cl3": -0.53, "Cl4": -0.53, "Cl5": -0.46}, "work_function_eV": {"the_layer_alone": 5.95, "with_it": 6.38}, "structure_Å": "Mo1 0.00 0.00 3.04; Cl2 0.96 1.36 4.69; Cl3 2.10 -1.49 3.23; Cl4 -2.10 1.49 3.23; Cl5 -0.96 -1.36 4.69; Mo(s) 0.00 0.00 -0.09; B(l) 1.62 0.81 1.54; B(l) 0.23 1.80 1.54; B(l) -0.23 -1.80 1.54; B(l) -1.62 -0.81 1.54; B(l) 1.45 -1.02 1.54; B(l) -1.45 1.02 1.54"}, "doubts": ["Some of these results are doubtful; see the notes after them."], "notes_on_the_results": {"doubts": ["In rev-vdW-DF2 1 of 2 starts of MoCl4* didn't stay as they were. The lowest of those became MoCl3* + Cl*, 1.50 eV above the given state, which may be short-lived.", "In rev-vdW-DF2 4 of 5 starts of MoCl4* on the clean face didn't stay as they were. The lowest of those became MoCl2* + 2 Cl*, 0.98 eV below the given state, which may be short-lived.", "On PET-MAD 63 of 64 starts of MoCl4* on the clean face broke up, so it may split as it lands. Its state is only the lowest that stayed whole."]}, "run_times": ["a search for a fragment's layers with the learned potential PET-MAD (90 atoms): 1,291 s on 16 vCPUs (AMD EPYC).", "anneals by molecular dynamics, and relaxations with a learned potential, and not DFT (90 atoms): 108 s on one shared H100.", "relaxations with a learned potential, and not DFT, 2 runs (90 to 95 atoms): 1 to 15 s each on one shared H100.", "rev-vdW-DF2 relaxation of a slab in our DFT code, 7 runs (90 to 95 atoms): 45 to 1,349 s each on 16 vCPUs (AMD EPYC, Intel Xeon).", "rev-vdW-DF2 single point on a slab in our DFT code, with a search for lower electronic states, 4 runs (90 to 95 atoms): 60 to 390 s each on 16 vCPUs (AMD EPYC, Intel Xeon).", "a search for a fragment's poses with the learned potential PET-MAD (95 atoms): 1,141 s on 16 vCPUs (Intel Xeon).", "r²SCAN+rVV10 single point on a slab in our DFT code, with a search for lower electronic states, 2 runs (90 to 95 atoms): 189 to 332 s each on 16 vCPUs (AMD EPYC, Intel Xeon).", "optB88-vdW single point on a slab in our DFT code, with a search for lower electronic states, 2 runs (90 to 95 atoms): 83 to 237 s each on 16 vCPUs (Intel Xeon).", "RPBE single point on a slab in our DFT code, with a search for lower electronic states, 2 runs (90 to 95 atoms): 106 to 224 s each on 16 vCPUs (Intel Xeon).", "rev-vdW-DF2 force constants of an adsorbate by finite differences in our DFT code (95 atoms): 1,209 s on 16 vCPUs (Intel Xeon)."]}